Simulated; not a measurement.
{"fragment": "CH3C(C)CH2", "formula": "C4H5", "face": "Al₃Ti(110)", "about": "Part of a network of reactions for the thermal atomic layer deposition of Al3Ti on itself. The slab was cut from the crystal at rev-vdW-DF2's lattice (a = 3.833, c = 8.610 Å), and is 8.1 Å thick, with its lowest 57% of atoms held and Al outermost. In rev-vdW-DF2 it had the lowest surface energy of 23 endings of 9 low-index faces that aren't polar, each in its smallest cell, at chemical potentials midway between those of the film's equilibria with its two neighbouring solids. In rev-vdW-DF2's tests of this slab with Cl, CO and an adatom, a finer k-mesh than the energies' moved an energy of adsorption by up to 0.03 eV (1.9%), a wider cell (where the site was the same) by 0.007 eV (0.5%), and more held layers by 0.07 eV (4.5%), where the percentages are of those energies' mean size.", "method": "Plane-wave PAW DFT. rev-vdW-DF2 made the structures and vibrations, from starts that learned potentials proposed, and r²SCAN+rVV10, optB88-vdW and RPBE are single points on those structures. optB88-vdW is close kin to rev-vdW-DF2, so their agreement shows little, and RPBE has no dispersion, so it binds large fragments too weakly. A star marks what is adsorbed. Each fragment is alone in its cell on a clean face, where a film that grows is crowded and rough. Energies are electronic, with no zero-point energy unless they say so. The slab is Al66Ti18, with its lowest 48 atoms held, in a cell of 1.40 nm² by 25 Å, with a dipole correction. Its k-mesh is 2×2 shifted for structures and 3×3 shifted for energies, which are extrapolated from a Gaussian smearing of 0.2 eV. Each energy had a search for lower electronic states. rev-vdW-DF2's also tested for a magnet, and the other methods have spin only where it found one. Free molecules and solids were relaxed in rev-vdW-DF2 too, in cells and meshes of their own, and each method has one cutoff for them and the slab. Atoms count as bonded within 1.22 times the sum of their covalent radii plus 0.1 Å, and hollows of different stacking aren't told apart. Wavenumbers are with the slab held still, so by the reduced mass the stretch of a bond to one of its atoms is too low, by up to about half where that atom is much the lighter.", "search": "The learned potential PET-MAD relaxed 112 starts, which were made by docking it at random sites. It then tried 64 changes to the lowest. Another learned potential relaxed 144 more starts. DFT relaxed 2 of the proposed structures.", "known_errors": ["Against 9 binding energies of H, O and small molecules on Ru, Rh and Ir, derived from measurements, the mean absolute error was 0.33 eV (29% of the mean size) in rev-vdW-DF2, 0.49 (43%) in r²SCAN+rVV10, 0.33 (29%) in optB88-vdW and 0.29 (25%) in RPBE. In rev-vdW-DF2, all of them were too strong. RPBE's error is mostly that of NH₃ and two alkanes, which it binds too weakly or not at all. In rev-vdW-DF2, 7 differences between them of over 0.2 eV (0.61 on average) were 25% off, and 100% had the right sign. So rev-vdW-DF2 missed our pass mark (0.2 eV and 25%, with differences under 50% off and 85% right in sign). Trends between faces are barely tested. No measured case had a halogen, a precursor or a large ligand, or was on Mo or a compound.", "A random 75 early fragments were searched again, about three times as hard and from another seed. In rev-vdW-DF2 that found a state over 0.1 eV lower (3% of a mean formation energy) in 6 of them, by at most 0.8 eV. The larger ones among them had had about 50 to 65 starts on PET-MAD, where later ones have 112."], "first_starts_that_became_something_else_on_PET-MAD": {"cyclo[C(CH3)CCH2]*": 5}, "formation_energy_eV": {"reaction": "4 CH4(g) → CH3C(C)CH2* + 5.5 H2(g)", "rev-vdW-DF2": 3.8, "r²SCAN+rVV10": 4.34, "optB88-vdW": 3.7, "RPBE": 5.14, "range": "1.44 eV, 34% of their mean size (0.64 eV without RPBE)", "signs": "agree"}, "in_rev-vdW-DF2": {"bonded": "C to 2 Al and 1 Ti; C to 1 Al", "bonds_to_the_slab_Å": {"C1–Al(s)": [1.98, 2.0], "C1–Ti(s)": [2.19], "C3–Al(s)": [2.13]}, "own_bonds_Å": {"C1–C2": 1.4, "C2–C3": 1.47, "C3–H4": 1.1, "C3–H5": 1.1, "C2–C6": 1.51, "C6–H7": 1.1, "C6–H8": 1.11, "C6–H9": 1.1}, "bader_charge_e": -2.14, "bader_charges_e": {"C1": -1.62, "C2": -0.04, "C3": -0.53, "H4": 0.01, "H5": 0.01, "C6": -0.0, "H7": 0.0, "H8": 0.03, "H9": -0.01}, "work_function_eV": {"clean": 4.3, "with_it": 4.03}, "d_band_centre_of_the_bonded_atoms_when_clean_eV": 1.23, "largest_move_of_a_slab_atom_Å": 0.22, "wavenumbers_cm-1": "108 132 218 241 261 296 342 460 521 583 651 828 883 960 981 1056 1187 1334 1350 1399 1412 1426 2899 2945 2956 2997 3019", "structure_Å": "C1 0.00 0.00 0.76; C2 -0.03 -1.11 1.62; C3 -1.23 -1.91 1.87; H4 -1.18 -2.50 2.80; H5 -2.17 -1.35 1.79; C6 1.18 -1.44 2.47; H7 2.12 -1.10 2.02; H8 1.05 -0.90 3.43; H9 1.25 -2.51 2.73; Ti(s) 0.04 -1.04 -1.17; Al(s) 1.48 1.18 0.13; Al(s) -1.47 1.15 0.08; Al(s) -1.35 -3.23 0.20"}, "run_times": ["a search for a fragment's poses with the learned potential PET-MAD (93 atoms): 870 s on 16 vCPUs (Intel Xeon).", "relaxations with a learned potential, and not DFT (93 atoms): 21 s on one shared H100.", "rev-vdW-DF2 relaxation of a slab, 3 runs (84 to 93 atoms): 22 to 121 s each on 16 vCPUs (AMD EPYC).", "rev-vdW-DF2 single point on a slab, with a search for lower electronic states, 3 runs (84 to 93 atoms): 16 to 268 s each on 16 vCPUs (AMD EPYC, Intel Xeon).", "r²SCAN+rVV10 single point on a slab, with a search for lower electronic states, 2 runs (84 to 93 atoms): 87 to 165 s each on 16 vCPUs (AMD EPYC, Intel Xeon).", "optB88-vdW single point on a slab, with a search for lower electronic states, 2 runs (84 to 93 atoms): 23 to 130 s each on 16 vCPUs (AMD EPYC, Intel Xeon).", "RPBE single point on a slab, with a search for lower electronic states, 2 runs (84 to 93 atoms): 21 to 29 s each on 16 vCPUs (AMD EPYC).", "rev-vdW-DF2 force constants of an adsorbate by finite differences in the DFT code, 2 runs (93 atoms): 325 to 557 s each on 16 vCPUs (AMD EPYC, Intel Xeon)."]}